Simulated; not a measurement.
{"formula": "YCoSi", "space_group": "P4/nmm", "property": "altermagnetism and spin splitting", "method": {"name": "r²SCAN", "program": "dft", "known_error": "Its classing of a given order agreed with a second analysis for all 137 antiferromagnets in our tests, so it is as sure as the calculated order and structure."}, "notes": ["These values belong to the calculated collinear order, which may well not be the real one, and another order would have others.", "In the calculated order, spins are opposed in half of the Co–Co pairs at 2.84 Å and in all at 4.02 Å. The real crystal's pattern can be another.", "The remaining notes are on the crystal's structure and ground state.", "r²SCAN can give a metal moments that are too large, or that the real one lacks, and can choose the wrong order."], "caution": "The crystal's structure or ground state is in some doubt; see the notes after the results.", "structure": {"origin_choice": 2, "cell": {"a": 4.018, "c": 6.519}, "sites": [["Y", "2c", 0.25, 0.25, 0.3148], ["Co", "2a", 0.75, 0.25, 0], ["Si", "2c", 0.25, 0.25, 0.8149]], "relaxed_in": "r²SCAN", "starting_structure": "a calculated one from the Open Quantum Materials Database"}, "values": {"is_altermagnet": false, "largest_spin_moment_within_a_sphere_μB": 0.93}, "ground_state": {"method": "r²SCAN", "program": "dft", "energy_above_hull_meV_per_atom": 0, "magnetic_order": "antiferromagnetic"}, "notes_on_the_results": {"notes": ["It isn't an altermagnet, since a translation takes one spin's atoms to the other's, which makes the two spins' bands the same at every k-point. None of the orders that were searched is one.", "The remaining notes are on the crystal's structure and ground state.", "In its magnetic order, a distortion strains the crystal by up to 1.0%, which is averaged out in the structure that is given."]}}